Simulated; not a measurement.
{"formula": "RbClO3", "space_group": "R3m", "property": "the optical frequencies, with the atoms that move in each", "method": {"name": "lattice dynamics at Γ, starting from the crystal as relaxed in optB88-vdW", "program": "VASP 6.6.1", "run_in": "optB88-vdW", "as_run": ["VASP calculated the vibrations at Γ from displacements in optB88-vdW, for the relaxed crystal."], "in_general": "The harmonic frequencies at the zone centre of the primitive cell are calculated in the ground state's own method and magnetic order, for a metal or an insulator. They leave out the longitudinal shift, anharmonicity and the rest of the zone, so they can't show that a crystal is stable. Against 15 or more crystals' measurements, r²SCAN's and HSE06's highest frequency was typically 2 or 3% off, more if soft. Our DFT code gives the force constants, or VASP the forces on displaced atoms, from which our own scripts take them. The scripts impose the crystal's symmetry and the acoustic sum rule, and find the modes."}, "notes": ["VASP calculated the vibrations at Γ from displacements in optB88-vdW, for the relaxed crystal."], "structure": {"cell": {"a": 6.044, "c": 8.051}, "sites": [["Rb", "3a", 0, 0, 0], ["Cl", "3a", 0, 0, 0.4641], ["O", "9b", 0.1341, 0.8659, 0.3918]], "relaxed_in": "optB88-vdW", "starting_structure": "a measured one from the Crystallography Open Database"}, "values": {"lowest_optical_vibration_at_Γ_in_cm⁻¹": 88, "highest_vibration_at_Γ_without_the_longitudinal_shift_in_cm⁻¹": 861}, "notes_on_the_results": {"notes": ["Optical vibrations at Γ in cm⁻¹, each with the element that has the largest share of its kinetic energy: 88 (49% Rb), 112 (×2, 49% Rb), 139 (100% O), 156 (×2, 95% O), 450 (×2, 87% O), 567 (71% O), 854 (×2, 61% O), 861 (71% O). In a polar crystal these are the transverse frequencies.", "Each element's frequency in cm⁻¹, if one of its atoms moved in every primitive cell, all in step, with the other atoms held, as a root mean square over sites and directions: Rb 74, Cl 558 and O 480. The root mean square of all the frequencies at Γ, with the three acoustic ones as zero, is 449 cm⁻¹."]}, "run_times": {"this_calculation": ["VASP, optB88-vdW forces in one displaced cell for Γ phonons, 8 runs (5 atoms, 108 k-points): 26 to 57 s each on 16 vCPUs, summing to 5.2 min."]}}